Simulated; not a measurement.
{"formula": "AlTa7N8", "space_group": "Fm-3m", "property": "phonon spectrum", "method": {"name": "harmonic phonons by finite displacements in r²SCAN", "program": "Our DFT code for the forces and phonopy 4.13 for the interpolation, with our own scripts for the force constants and sums", "known_error": "In our tests of r²SCAN, 11 of 136 crystals with a measured structure had an imaginary mode, and in 7 crystals whose lowest mode was at 20i to 73i cm⁻¹, VASP's lay within 9 cm⁻¹ of it."}, "notes": ["The force constants are from frozen waves at 3 distinct wavevectors, on a superlattice that is at least 12 Å across.", "The electrons are smeared by 0.15 eV, which weakens any anomaly that comes from the Fermi surface.", "The zone's boundary is listed only where a wave doubles the cell.", "In a metal an imaginary mode can depend on the functional: in our test on a compound without moments, one of about 70i cm⁻¹ in r²SCAN was a real 75 in PBEsol.", "The k-points can move a metal's low modes far: in our tests a denser mesh raised one by half in one metal, and made a large imaginary one real in another.", "The dispersion's lines are in the reciprocal axes of the conventional cell, and run from Γ up to the wave that doubles the primitive cell. A point with * is interpolated, which is least sure for the lowest branches, and can make a real mode imaginary.", "A negative frequency is an imaginary one.", "The values leave out spin–orbit coupling."], "caution": "Some of these results are doubtful; see the notes after them.", "structure": {"cell": {"a": 8.722}, "sites": [["Al", "4a", 0, 0, 0], ["Ta", "4b", 0.5, 0.5, 0.5], ["Ta", "24d", 0, 0.25, 0.25], ["N", "8c", 0.25, 0.25, 0.25], ["N", "24e", 0.2285, 0, 0]], "relaxed_in": "r²SCAN", "starting_structure": "an ordered model of a disordered alloy, made by putting other elements into a structure from the Materials Project or the Crystallography Open Database and relaxing it with the learned potential PET-OMat"}, "values": {"has_imaginary_modes": true, "most_imaginary_frequency_cm-1": -160, "most_imaginary_at": "Γ", "highest_frequency_cm-1": 640, "optical_frequencies_at_gamma_cm-1": [-160, -160, -160, -80, -80, -80, -31, -31, -31, 90, 90, 96, 117, 117, 117, 129, 129, 129, 347, 347, 347, 442, 442, 448, 448, 448, 480, 480, 480, 482, 482, 482, 495, 495, 495, 535, 547, 547, 547, 573, 573, 573, 612, 612, 612], "frequencies_at_zone_boundary_cm-1": {"X": [-155, -155, -88, -88, 39, 39, 62, 88, 88, 96, 113, 116, 118, 119, 133, 133, 134, 134, 137, 148, 155, 270, 326, 326, 398, 417, 421, 421, 439, 439, 442, 464, 466, 466, 476, 476, 495, 495, 579, 579, 598, 603, 616, 621, 621, 623, 626, 640], "L": [-140, -135, -135, -104, -91, -84, -84, -12, -12, 35, 35, 100, 100, 109, 109, 111, 118, 121, 121, 126, 160, 300, 336, 336, 344, 344, 457, 487, 487, 522, 522, 527, 529, 530, 530, 541, 541, 543, 543, 549, 551, 552, 561, 576, 576, 577, 577, 600]}, "dispersion_cm-1": {"(ζ, 0, 0)": {"ζ = 0": [-160, -160, -160, -80, -80, -80, -31, -31, -31, 0, 0, 0, 90, 90, 96, 117, 117, 117, 129, 129, 129, 347, 347, 347, 442, 442, 448, 448, 448, 480, 480, 480, 482, 482, 482, 495, 495, 495, 535, 547, 547, 547, 573, 573, 573, 612, 612, 612], "ζ = 1/2*": [-153, -153, -110, -84, -84, -68, -68, 45, 50, 78, 78, 82, 98, 101, 110, 116, 116, 126, 127, 129, 129, 319, 336, 336, 368, 443, 445, 445, 464, 464, 466, 473, 473, 486, 486, 520, 531, 531, 555, 560, 570, 570, 575, 582, 590, 608, 614, 614], "ζ = 1": [-155, -155, -88, -88, 39, 39, 62, 88, 88, 96, 113, 116, 118, 119, 133, 133, 134, 134, 137, 148, 155, 270, 326, 326, 398, 417, 421, 421, 439, 439, 442, 464, 466, 466, 476, 476, 495, 495, 579, 579, 598, 603, 616, 621, 621, 623, 626, 640]}, "(ζ, ζ, 0)": {"ζ = 0": [-160, -160, -160, -80, -80, -80, -31, -31, -31, 0, 0, 0, 90, 90, 96, 117, 117, 117, 129, 129, 129, 347, 347, 347, 442, 442, 448, 448, 448, 480, 480, 480, 482, 482, 482, 495, 495, 495, 535, 547, 547, 547, 573, 573, 573, 612, 612, 612], "ζ = 1/2*": [-147, -132, -114, -105, -96, -48, 30, 38, 38, 44, 73, 98, 99, 102, 106, 121, 124, 125, 126, 129, 145, 313, 319, 330, 350, 394, 438, 460, 463, 465, 477, 495, 513, 521, 532, 535, 539, 547, 547, 551, 552, 563, 569, 580, 590, 606, 609, 620], "ζ = 1": [-155, -155, -88, -88, 39, 39, 62, 88, 88, 96, 113, 116, 118, 119, 133, 133, 134, 134, 137, 148, 155, 270, 326, 326, 398, 417, 421, 421, 439, 439, 442, 464, 466, 466, 476, 476, 495, 495, 579, 579, 598, 603, 616, 621, 621, 623, 626, 640]}, "(ζ, ζ, ζ)": {"ζ = 0": [-160, -160, -160, -80, -80, -80, -31, -31, -31, 0, 0, 0, 90, 90, 96, 117, 117, 117, 129, 129, 129, 347, 347, 347, 442, 442, 448, 448, 448, 480, 480, 480, 482, 482, 482, 495, 495, 495, 535, 547, 547, 547, 573, 573, 573, 612, 612, 612], "ζ = 1/4*": [-153, -146, -146, -87, -87, -68, -53, -22, -22, 68, 68, 75, 75, 78, 100, 113, 113, 120, 125, 125, 131, 324, 341, 341, 384, 384, 453, 472, 472, 496, 496, 500, 502, 502, 503, 513, 528, 528, 543, 543, 549, 565, 566, 572, 572, 603, 603, 603], "ζ = 1/2": [-140, -135, -135, -104, -91, -84, -84, -12, -12, 35, 35, 100, 100, 109, 109, 111, 118, 121, 121, 126, 160, 300, 336, 336, 344, 344, 457, 487, 487, 522, 522, 527, 529, 530, 530, 541, 541, 543, 543, 549, 551, 552, 561, 576, 576, 577, 577, 600]}}, "density_of_states": {"bin_width_cm-1": 40, "percent_of_modes": [1, 5, 12, 11, 0, 0, 0, 2, 5, 2, 2, 9, 10, 8, 9, 8, 0], "percent_imaginary": 14.5}, "mean_frequency_cm-1": null, "zero_point_energy_meV_per_atom": null, "vibrational_entropy_J_per_K_mol_atoms": null, "isochoric_heat_capacity_J_per_K_mol_atoms": null}, "ground_state": {"method": "r²SCAN", "program": "our DFT code", "energy_above_hull_meV_per_atom": 373, "magnetic_order": "none"}, "notes_on_the_results": {"notes": ["The imaginary modes weren't calculated again with more k-points, although too few can make one where the bands are steep.", "There are imaginary modes at 3 of the 3 wavevectors that were calculated. The lowest calculated mode is 160i cm⁻¹ at Γ. It has 90% of its kinetic energy on Ta and 10% on N. N moves furthest. So the crystal, as calculated, would distort at 0 K, unless zero-point motion prevents it. Heat can make such a structure stable, which harmonic phonons can't show.", "The sums over the modes don't count as values, since they need every mode to be real. With every imaginary mode, which is 14.5% of all, taken as a real one of the same size, the sums over the zone give a mean frequency of 324 cm⁻¹, a zero-point energy of 60.3 meV per atom, and at 298 K an entropy of 24.8 and a heat capacity of 19.5 J/(K·mol of atoms). The lowest gap in the spectrum runs from 160 to 270 cm⁻¹."]}, "run_times": {"this_property": ["Our DFT code, r²SCAN single point (16 atoms, 8×8×8 k-mesh): 13 s on 4 vCPUs (AMD EPYC).", "Our DFT code, r²SCAN single point, 17 runs: from 30 s (16 atoms, 8×8×8 k-mesh) to 82 s (32 atoms, 256 k-points) on 16 vCPUs (AMD EPYC), summing to 16 min.", "phonopy, phonon spectrum and thermal properties from given force constants (16 atoms): 2 s on 4 vCPUs (AMD EPYC).", "phonopy, phonon density of states from given force constants (16 atoms): 2 s on 4 vCPUs (AMD EPYC).", "phonopy, phonon dispersion from given force constants (16 atoms): 1 s on 4 vCPUs (AMD EPYC).", "Together these used 4.2 vCPU-hours."]}}